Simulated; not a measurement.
{"property": "how strain changes a hop's barrier", "host": "bixbyite Y2O3", "formula": "Y2O3", "defect": "an interstitial Si", "symbol": "Si_i", "method": "Plane-wave PAW DFT, in a supercell of 160 sites with one k-point away from Γ, Gaussian smearing of 0.01 eV and no symmetry, at 0 K and without vibrations, dispersion or spin–orbit coupling. The starts are the lowest form and the highest saddle of the lowest path for long-range travel that a search with elastic bands had found in r²SCAN, without strain and with an older build. r²SCAN relaxed the atoms to 0.005 eV/Å without strain, and to 0.01 at each strain of the series. The saddle, to twice those forces, came from a minimum-mode search that tested its curvature and order once but not its ends, and was mostly followed by relaxations across that mode and our own Newton steps along it. HSE06 and PBEsol each moved the atoms again, without strain. Each method has its own lattice and elastic constants, and its cutoff's middle is 570 eV in r²SCAN, 510 eV in HSE06 and 510 eV in PBEsol. Each relaxed cell was searched for lower electronic states. A strained one starts from the unstrained structure and magnetic order, so another form may come lower under strain. Dipoles come from the stress less the perfect supercell's, averaged over the defect's own symmetry.", "known_error": "This kind missed its check against measurements. The main methods missed five measured migration volumes, all small, by 93% of their mean size on average. Only one was in a host with a gap, germanium, where r²SCAN has the right sign but over twice the size. No saddle's anisotropy was checked. A migration volume can depend on the supercell's size, mostly in oxides and Ge. In r²SCAN a larger supercell changed 13 of 77 migration volumes by over 10% and 0.5 Å³, with a median of 19% among those. Ten of them were among the 32 in oxides, and two among the five in Ge.", "definitions": "Strain and stress are positive in tension. The conventional cell's a lies along x and its b in the plane of x and y, and tensors are listed as xx, yy, zz, yz, xz and xy. The elastic dipole is minus the formation energy's slope in the strain, with the atoms' chemical potentials fixed. The relaxation volume is that energy's slope in the pressure, where 1 Å³ is 6.24 meV/GPa. It's the crystal's change of volume at a fixed number of sites. An atom's listed neighbours are only its nearest, and may leave out bonds that are over about a tenth longer. The barrier is the saddle's energy over the lowest form's, which needn't lie beside it, and leaves out the defect's formation. The migration dipole is the saddle's less the mean over the lowest form's orientations, and a positive migration volume means that pressure raises the barrier. Under biaxial strain the crystal is a film on the named plane with a free face, and under uniaxial stress a bar along the named direction with free sides, both by linear elasticity. Slopes are for the printed orientation under each equivalent plane or direction. The series takes at each sign the one that lowers the energy most, as if the defect could turn, and does so for the form and the saddle separately, so it gives the easiest copy of this hop, which needn't be enough for long-range travel. The barrier's slopes hold only while a strain splits the lowest form's orientations by less than kT.", "notes": ["Another saddle on the path lay within 0.15 eV of this one, and could become the highest under strain.", "This charge needn't be the stable one at a given Fermi level."], "host_crystal": {"space_group": "Ia-3", "a_b_c_Å": {"r²SCAN": [10.609, 10.609, 10.609], "HSE06": [10.587, 10.587, 10.587], "PBEsol": [10.544, 10.544, 10.544]}, "volume_per_atom_Å3": {"r²SCAN": 14.93, "HSE06": 14.83, "PBEsol": 14.65}, "bulk_modulus_GPa": {"r²SCAN": 149, "HSE06": 149, "PBEsol": 149}, "elastic_constants_in_r²SCAN_GPa": {"C11": 223, "C12": 112, "C44": 75}, "band_gap_eV": {"r²SCAN": 4.67, "HSE06": 5.69, "PBEsol": 4.12}, "gap_under_pressure_meV_per_GPa": {"r²SCAN": 27.2, "HSE06": 28.9, "PBEsol": 25.6}}, "lowest_form": {"charge": 0, "net_spin_μB": 0, "structure_in_r²SCAN": {"point_group_within_0.1_Å": "1", "in_words": "One Si lies between the sites, with 2 O at 1.72 to 1.75 Å. One O has 1 Si at 1.72 Å and 3 Y at 2.27 to 2.38 Å, and lies 0.66 Å from a site of O, which in the perfect crystal has 4 neighbours at a mean 2.28 Å. The host's other largest moves are Y by 0.47 Å, O by 0.40 Å and O by 0.34 Å.", "nearest_atoms_Å": ["O 0.13 0.42 -0.74", "Si -0.13 -0.42 0.74", "O -1.54 0.32 1.46", "Y -0.45 -1.35 -2.05", "Y -0.36 2.19 0.66", "Y 1.88 1.40 -2.02", "O 1.34 -2.55 2.00"]}, "Bader_charges_and_volumes_in_r²SCAN": "Si +0.53 e and 17.5 Å³; O -1.61 e and 14.2 Å³; the perfect host's O -1.47 e and 16.2 Å³; the perfect host's Y +2.21 e and 12.9 Å³", "elastic_dipole_eV": {"r²SCAN": [12.1, 21.3, 11.9, 0.1, 4.6, -3.3], "HSE06": [12.1, 21.4, 11.8, -0.2, 4.7, -3.3], "PBEsol": [11.8, 20.3, 11.6, 0.2, 4.2, -3.1]}, "relaxation_volume_Å3": {"r²SCAN": 16.3, "HSE06": 16.2, "PBEsol": 15.7}}, "saddle": {"charge": 0, "net_spin_μB": 0, "structure_in_r²SCAN": {"point_group_within_0.1_Å": "1", "in_words": "One Si lies between the sites, with 2 O at 1.80 to 1.94 Å and 1 Y at 2.53 Å. One Y has 3 O at 2.12 to 2.20 Å, 2 O at 2.37 to 2.40 Å and 1 Si at 2.53 Å, and lies 0.73 Å from a site of Y, which in the perfect crystal has 6 neighbours at a mean 2.28 Å. The host's other largest moves are O by 0.48 Å, O by 0.47 Å and O by 0.32 Å.", "nearest_atoms_Å": ["Y 0.11 -1.26 -0.04", "Si -0.11 1.26 0.04", "O 0.87 0.60 -1.32", "O 1.16 0.46 1.28", "O -1.27 -1.84 1.46", "O 1.72 -2.18 -1.22", "O -1.32 -2.16 -1.45", "O -1.97 1.04 -1.39"]}, "Bader_charges_and_volumes_in_r²SCAN": "Si +0.49 e and 18.2 Å³; Y +1.99 e and 13.9 Å³", "elastic_dipole_eV": {"r²SCAN": [12.3, 20.0, 16.9, 2.9, 2.1, -1.8], "HSE06": [12.8, 19.7, 16.5, 2.3, 2.6, -2.0], "PBEsol": [12.8, 17.3, 14.2, 2.2, 2.9, -1.2]}, "relaxation_volume_Å3": {"r²SCAN": 17.6, "HSE06": 17.6, "PBEsol": 15.9}}, "hop": {"largest_moves_between_its_ends": "Si by (1.2, 0.5, 0.0) Å, Y by (-0.6, 0.5, -0.5) Å and Y by (0.6, 0.4, 0.3) Å", "barrier_eV": {"r²SCAN": 1.44, "HSE06": 1.45, "PBEsol": 1.24}, "migration_dipole_eV": {"r²SCAN": [-2.8, 4.8, 1.8, 2.9, 2.1, -1.8], "HSE06": [-2.3, 4.6, 1.4, 2.3, 2.6, -2.0], "PBEsol": [-1.8, 2.7, -0.3, 2.2, 2.9, -1.2]}, "migration_volume_Å3": {"r²SCAN": 1.4, "HSE06": 1.3, "PBEsol": 0.2}, "slopes_of_the_barrier": {"meV_per_%_of_biaxial_strain": {"(0 0 1)": {"r²SCAN": -3, "HSE06": -10, "PBEsol": -13}, "(0 1 0)": {"r²SCAN": 59, "HSE06": 54, "PBEsol": 49}, "(1 0 0)": {"r²SCAN": -94, "HSE06": -82, "PBEsol": -42}}, "meV_per_%_of_strain_under_uniaxial_stress": {"[1 1 0]": {"r²SCAN": 21, "HSE06": 21, "PBEsol": 9}, "[1 -1 0]": {"r²SCAN": -23, "HSE06": -28, "PBEsol": -19}, "[1 0 -1]": {"r²SCAN": 49, "HSE06": 52, "PBEsol": 54}, "[1 0 1]": {"r²SCAN": -1, "HSE06": -9, "PBEsol": -15}, "[0 1 -1]": {"r²SCAN": -4, "HSE06": -5, "PBEsol": 9}, "[0 1 1]": {"r²SCAN": -72, "HSE06": -61, "PBEsol": -43}}}, "classical_rates_with_an_assumed_prefactor_of_1e13_per_s": {"at_400_°C": {"log10_of_hops_per_s": {"r²SCAN": 2.2, "HSE06": 2.2, "PBEsol": 3.7}, "factor_at_1_GPa_of_pressure": {"r²SCAN": 0.86, "HSE06": 0.87, "PBEsol": 0.98}, "range_of_the_methods_in_decades": 1.5}}}, "agreement_of_the_methods": "Each of the defect's volumes and slopes has 3 methods. Of the 12 that aren't close to zero, they differ on the sign of 1 (the uniaxial slope for the barrier on [0 1 -1]), and their range is a median 48% of the largest size.", "series_in_r²SCAN": {"hydrostatic_pressure": {"volume_change_%": [-1.5, 0.0, 1.5], "pressure_GPa": [2.31, 0.0, -2.16], "lowest_form": {"change_in_formation_energy_meV": [230, 0, -224], "mean_distance_from_Si_to_its_2_nearest_O_Å": [1.73, 1.734, 1.738]}, "saddle": {"change_in_formation_energy_meV": [249, 0, -243], "mean_distance_from_Si_to_its_2_nearest_O_Å": [1.856, 1.873, 1.897]}, "barrier_eV": [1.459, 1.439, 1.42]}, "biaxial_strain_on_(0 0 1)_unless_another_is_named": {"strain_%": [-2.0, -1.0, 0.0, 1.0, 2.0], "stress_GPa": [-4.7, -2.29, 0.0, 2.16, 4.2], "volume_change_per_unit_strain": 0.99, "lowest_form": {"plane": ["(0 1 0)", "(0 1 0)", null, "(0 0 1)", "(0 0 1)"], "change_in_formation_energy_meV": [43, 24, 0, -214, -429], "mean_distance_from_Si_to_its_2_nearest_O_Å": [1.722, 1.728, 1.734, 1.735, 1.737]}, "saddle": {"plane": ["(0 1 0)", "(0 1 0)", null, "(1 0 0)", "(1 0 0)"], "change_in_formation_energy_meV": [199, 96, 0, -251, -512], "mean_distance_from_Si_to_its_2_nearest_O_Å": [1.831, 1.835, 1.873, 1.856, 1.837]}, "barrier_eV": [1.594, 1.511, 1.439, 1.402, 1.355]}, "uniaxial_stress_along_[1 1 0]_unless_another_is_named": {"strain_%": [-1.0, 0.0, 1.0], "stress_GPa": [-1.81, 0.0, 1.76], "volume_change_per_unit_strain": 0.4, "lowest_form": {"direction": ["[1 0 -1]", null, "[1 -1 0]"], "change_in_formation_energy_meV": [-44, 0, -128], "mean_distance_from_Si_to_its_2_nearest_O_Å": [1.73, 1.734, 1.736]}, "saddle": {"direction": ["[1 0 -1]", null, "[0 1 1]"], "change_in_formation_energy_meV": [11, 0, -133], "mean_distance_from_Si_to_its_2_nearest_O_Å": [1.875, 1.873, 1.873]}, "barrier_eV": [1.494, 1.439, 1.433]}}, "run_times": ["r²SCAN relaxation and search for lower states of the perfect supercell, in the DFT code (160 atoms): 117 s on 16 vCPUs (AMD EPYC).", "r²SCAN relaxation and search for lower states, in the DFT code (161 atoms): 533 s on 16 vCPUs (AMD EPYC 9755).", "r²SCAN relaxations and searches for lower states under strain of the perfect supercell, in the DFT code, 7 runs (160 atoms): 215 to 550 s each on 16 vCPUs (AMD EPYC).", "r²SCAN relaxations and searches for lower states under strain, in the DFT code (161 atoms): 3,605 s on 16 vCPUs (Intel Xeon 6975P-C).", "r²SCAN saddle search and search for lower states, in the DFT code (161 atoms): 1,326 s on 16 vCPUs (AMD EPYC 9755).", "r²SCAN saddle searches and searches for lower states under strain, in the DFT code (161 atoms): 4,992 s on 16 vCPUs (Intel Xeon 6975P-C).", "HSE06 relaxation and search for lower states of the perfect supercell, in the DFT code (160 atoms): 39 s on one H200.", "HSE06 relaxation and search for lower states, in the DFT code (161 atoms): 54 s on one H100.", "HSE06 saddle search and search for lower states, in the DFT code (161 atoms): 149 s on one H100.", "PBEsol relaxation and search for lower states of the perfect supercell, in the DFT code (160 atoms): 136 s on 8 vCPUs (AMD EPYC).", "PBEsol relaxation and search for lower states, in the DFT code (161 atoms): 238 s on 8 vCPUs (AMD EPYC 9755).", "PBEsol saddle search and search for lower states, in the DFT code (161 atoms): 951 s on 8 vCPUs (AMD EPYC 9755)."]}